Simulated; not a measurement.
{"subject": "Diffusion of one Al adatom on monolayer 1T-HfS₂", "series": ["Adatoms on monolayer 1T-HfS₂, in which the adatom changes", "Al adatoms on free-standing monolayers, in which the monolayer changes"], "substrate": "The cell has Hf₁₆S₃₂ and one adatom, in 14.53 × 14.53 Å at 60°, and is 18.4 Å high. The sheet is free-standing, with no atom held, and its unstrained r²SCAN+rVV10 lattice constant is 3.634 Å. The clean slab was relaxed in each semilocal method, also from one random shake, which found nothing lower by over 0.02 eV.", "method": {"r²SCAN+rVV10": "Plane-wave PAW in the DFT code, with a cutoff of 450 eV (the middle of a smooth one), 2 × 2 k-points centred on Γ, Gaussian smearing of 0.01 eV extrapolated to zero, and a dipole correction. Spin is collinear, with a free moment. Each site and saddle is converged to 0.03 eV/Å on DFT's own forces, and each saddle's DFT curvature along its path is negative or nearly zero, unless a doubt says otherwise. Forces had an SCF tolerance of 1e-6 eV an atom, which is looser than the default. Each energy had the default, and the program's search for lower electronic states.", "rev-vdW-DF2": "Converged in the same way at its own lattice constant (-0.1%), with a cutoff of 420 eV. Its points began at r²SCAN+rVV10's, and it had no search of its own for other sites or paths.", "PBEsol": "Converged in the same way at its own lattice constant (-1.0%), with a cutoff of 420 eV. Its points began at r²SCAN+rVV10's, and it had no search of its own for other sites or paths.", "HSE06+D3(BJ)": "Single points on r²SCAN+rVV10's structures, at 420 eV, with the search for lower electronic states. D3 has its published weights, under which its coefficients can jump along a path, so the barriers are HSE06's without it. Only each route's highest saddle was repeated.", "search": "The learned potential PET-MAD-S v1.6.0, corrected to this case's 15 r²SCAN+rVV10 points, proposed the structures. From 8 unlike places it found 2 sites and traced 2 paths between sites. Exchange with the surface's atoms isn't covered. Every energy here is DFT's, but which sites a saddle joins, and the stability of each point in other directions, rest on that corrected potential.", "left_out": "The energies have no zero-point or thermal part, and no spin–orbit coupling. The cell is neutral, and the surface has no defects but those named."}, "known_errors": ["Against 87 measured barriers on flat faces, mostly of metals, r²SCAN+rVV10's median error is 26% (0.08 eV), more often too high than too low, which misses our mark of 20%. Between cases that share an adatom or a substrate and differ by over 0.1 eV, it has the right order in 169 of 186 pairs, with a mean error of 47% of the mean difference. The measurements have errors too, and those of different laboratories sometimes differ severalfold. Only 9 of them aren't on metals (Ge(001), Si(001), TiO2(110), graphene), and there the median error is 31% (0.09 eV), or 26% in PBEsol.", "Against 26 measured adsorption energies of metal atoms, nearly all on metals, r²SCAN+rVV10's median error is 26% (0.53 eV; always guessing the measured median gives 15%), and it binds too strongly in 21. That misses our mark of 10%.", "A harder search from other starts, begun on another potential, was made for 10 random cases of this sort. It changed 1 of 8 barriers by over 0.03 eV (+0.03 eV), and 1 more had a value in only one of the searches. Rearranged structures are only met by chance, and it met one over 0.1 eV below the usual search's lowest in none of those cases. In one its lowest site was 0.4 eV (15%) higher.", "In 5 random cases on sheets, a wider cell changed barriers by a mean of 0.01 eV (2% of their mean size) and at most 0.02 eV, and adsorption energies by a mean of 0.03 eV (1% of their mean size) and at most 0.08 eV. In 1 case the larger cell gave no barrier."], "meanings": "An adsorption energy is from the clean slab and the free atom, and is negative where the atom binds. A barrier for hopping is the highest saddle on the lowest route that was found from the adatom's lowest site to a copy of it, less that site's energy. A structure counts as rearranged, and not as a site, if an atom of the slab has left its place, or if the adatom lies over 2 Å below where it would touch the slab from above (by covalent radii).", "doubts": ["Some of these results are doubtful; see the notes after them."], "energies_eV": {"barrier for hopping, in the easiest direction": {"r²SCAN+rVV10": 0.162, "rev-vdW-DF2": 0.144, "PBEsol": 0.229, "HSE06": 0.144}, "adsorption energy": {"r²SCAN+rVV10": -2.384, "rev-vdW-DF2": -2.537, "PBEsol": -2.856, "HSE06+D3(BJ)": -2.396}}, "agreement_between_methods": ["The barrier for hopping spans 0.085 eV among these 4 methods, or 50% of their mean size.", "The adsorption energy spans 0.472 eV among these 4 methods, or 19% of their mean size.", "They agree on the sign of each energy that more than one of them gives."], "rates_per_second": {"about": "At 25, 100, 250 and 400 °C, for crossing one copy of that saddle from the site that its barrier counts from, by transition-state theory with no tunnelling or recrossing. Every method takes r²SCAN+rVV10's prefactors, which treat the adatom alone, on a held slab, as a quantum harmonic oscillator. The prefactors haven't been checked against measurements, and an error of 0.1 eV in a barrier changes a rate 49-fold at 25 °C and 5.6-fold at 400 °C.", "hopping, in the easiest direction": {"prefactor": "3.2e12, 3.2e12, 3.2e12, 3.2e12 (from vibrations of 4.0, 4.0 and 5.1 THz at the site, and 4.3 and 5.9 THz across the saddle)", "note": "The barrier is under 3 kT from 400 °C in r²SCAN+rVV10, rev-vdW-DF2 and HSE06. The motion is then no longer by separate hops, and the rate is only a scale.", "r²SCAN+rVV10": "5.8e9, 2.1e10, 8.7e10, 1.9e11", "rev-vdW-DF2": "1.2e10, 3.6e10, 1.3e11, 2.6e11", "PBEsol": "4.3e8, 2.6e9, 2.0e10, 6.1e10", "HSE06": "1.2e10, 3.6e10, 1.3e11, 2.6e11", "fastest_over_slowest": "27, 14, 6.6, 4.3"}}, "routes_in_r²SCAN+rVV10": {"barrier for hopping, in the easiest direction": "Routes of this height span the whole plane. On the corrected potential one of them has 2 moves, of 2.1 and 2.1 Å, and advances by (3.6, 0.0) Å."}, "sites_and_saddles_in_r²SCAN+rVV10": {"lowest site": {"place": "the site above a chalcogen of the lower plane", "nearest_neighbours_A": "3 S at 2.60, 3 Hf at 3.80", "height_over_the_clean_slab's_outermost_atom_A": 1.61, "most_displaced_atom_of_the_slab": "Hf, by 0.11 Å", "adatom's_Bader_charge_e": 1.03, "adatom's_Hirshfeld_moment_muB": 0.0, "atoms_around_the_adatom_A": "Al 0.00 0.00 0.00; S 1.76 -1.02 -1.61; S -1.77 -1.02 -1.61; S 0.00 2.04 -1.61; Hf 0.00 -2.13 -3.15; Hf 1.84 1.06 -3.15; Hf -1.84 1.06 -3.15"}, "saddle of the hop": {"energy_over_the_lowest_site_eV": 0.162, "place": "1.0 Å from the site above Hf", "nearest_neighbours_A": "1 S at 2.54, 1 S at 2.55, 1 S at 3.52, 1 Hf at 3.59", "height_over_the_clean_slab's_outermost_atom_A": 1.79, "most_displaced_atom_of_the_slab": "Hf, by 0.22 Å", "adatom's_Bader_charge_e": 0.94, "adatom's_Hirshfeld_moment_muB": 0.0, "adatom's_rough_share_of_the_motion_along_the_path": 0.96, "atoms_around_the_adatom_A": "Al 0.00 0.00 0.00; S -0.83 -1.55 -1.84; S 0.93 1.50 -1.84; S -2.60 1.50 -1.83; Hf -0.87 0.51 -3.44; S 2.76 -1.59 -1.79"}, "other site 1": {"energy_over_the_lowest_site_eV": 0.054, "place": "the site above Hf", "nearest_neighbours_A": "3 S at 2.64, 1 Hf at 3.41", "height_over_the_clean_slab's_outermost_atom_A": 1.66, "most_displaced_atom_of_the_slab": "Hf, by 0.31 Å", "adatom's_Bader_charge_e": 0.96, "adatom's_Hirshfeld_moment_muB": 0.0, "cell's_moment_muB": 0.5, "atoms_around_the_adatom_A": "Al 0.00 0.00 0.00; S 1.73 1.00 -1.72; S 0.00 -2.00 -1.72; S -1.73 1.00 -1.72; Hf 0.00 0.00 -3.41; S 3.61 -2.08 -1.64; S 0.00 4.17 -1.64; S -3.61 -2.08 -1.65"}}, "clean_surface": {"band_edges_on_a_Γ_centred_3x3_mesh_from_the_vacuum_eV": {"r²SCAN+rVV10": [-6.71, -5.08], "HSE06+D3(BJ)": [-7.02, -4.89]}, "the_same_at_the_k_points_of_the_adatom's_runs,_which_can_miss_the_edges": {"r²SCAN+rVV10": [-6.71, -5.08], "HSE06+D3(BJ)": [-7.02, -4.89]}}, "free_atom": {"moment_muB": {"r²SCAN+rVV10": 1.0, "rev-vdW-DF2": 1.0, "PBEsol": 1.0, "HSE06+D3(BJ)": 1.0}}, "notes_on_the_results": {"doubts": ["In r²SCAN+rVV10 the lowest site, saddle of the hop and other site 1 have partly filled or nearly touching levels, so the energy and moment there may depend on the cell and the k-mesh, and no polaron was sought.", "For the lowest site and saddle of the hop, the program warned in HSE06+D3(BJ) of excitonic instability.", "For the saddle of the hop, the program warned in HSE06+D3(BJ) that the state's uneven filling of the k-points may be an artefact of exact exchange.", "In HSE06+D3(BJ) the lowest site and saddle of the hop have partly filled or nearly touching levels, so the energy and moment there may depend on the cell and the k-mesh, and no polaron was sought."]}, "run_times": ["r²SCAN+rVV10 scan of a sheet's lattice constant in the DFT code (3 atoms): 15 s on 8 vCPUs (AMD EPYC).", "r²SCAN+rVV10 relaxation of a clean slab (48 atoms): 100 s on 16 vCPUs (AMD EPYC).", "search for sites and paths on the learned potential PET-MAD-S v1.6.0 (49 atoms): 44 s on 8 vCPUs (AMD EPYC).", "r²SCAN+rVV10 single points that steer the search in the DFT code, 4 runs (49 atoms): 98 to 165 s each on 16 vCPUs (AMD EPYC, Intel Xeon).", "search for sites and paths on the learned potential PET-MAD-S v1.6.0, corrected to the DFT points so far, 2 runs (49 atoms): 104 to 123 s each on 8 vCPUs (AMD EPYC, Intel Xeon).", "r²SCAN+rVV10 points that settle a minimum, and its search for lower states, in the DFT code, 2 runs (49 atoms): 200 to 227 s each on 16 vCPUs (AMD EPYC).", "r²SCAN+rVV10 points that settle a saddle, and its search for lower states, in the DFT code (49 atoms): 284 s on 16 vCPUs (AMD EPYC).", "r²SCAN+rVV10 single point of a clean slab, with the search for lower states, in the DFT code (48 atoms): 96 s on 16 vCPUs (AMD EPYC).", "r²SCAN+rVV10 states of a free atom in the DFT code (1 atoms): 222 s on 8 vCPUs (AMD EPYC).", "r²SCAN+rVV10 single point of a clean slab, for its band edges, in the DFT code (48 atoms): 9 s on one H200.", "r²SCAN+rVV10 single points for the adatom's vibrations in the DFT code, 2 runs (49 atoms): 108 to 126 s each on 16 vCPUs (AMD EPYC, Intel Xeon 6975P-C).", "rev-vdW-DF2 scan of a sheet's lattice constant in the DFT code (3 atoms): 22 s on 8 vCPUs (AMD EPYC).", "rev-vdW-DF2 relaxation of a clean slab, 2 runs (48 atoms): 21 to 74 s each on 16 vCPUs (AMD EPYC).", "rev-vdW-DF2 single point of a clean slab, with the search for lower states, in the DFT code (48 atoms): 48 s on 16 vCPUs (AMD EPYC).", "rev-vdW-DF2 states of a free atom in the DFT code (1 atoms): 147 s on 8 vCPUs (AMD EPYC).", "rev-vdW-DF2 points that settle a minimum, and its search for lower states, in the DFT code, 2 runs (49 atoms): 240 to 463 s each on 16 vCPUs (Intel Xeon).", "rev-vdW-DF2 points that settle a saddle, and its search for lower states, in the DFT code (49 atoms): 250 s on 16 vCPUs (Intel Xeon).", "PBEsol scan of a sheet's lattice constant in the DFT code (3 atoms): 12 s on 8 vCPUs (AMD EPYC).", "PBEsol relaxation of a clean slab, 2 runs (48 atoms): 11 to 49 s each on 16 vCPUs (AMD EPYC).", "PBEsol single point of a clean slab, with the search for lower states, in the DFT code (48 atoms): 43 s on 16 vCPUs (AMD EPYC).", "PBEsol states of a free atom in the DFT code (1 atoms): 65 s on 8 vCPUs (AMD EPYC).", "PBEsol points that settle a minimum, and its search for lower states, in the DFT code, 2 runs (49 atoms): 278 to 385 s each on 16 vCPUs (Intel Xeon).", "PBEsol points that settle a saddle, and its search for lower states, in the DFT code (49 atoms): 362 s on 16 vCPUs (AMD EPYC).", "HSE06+D3(BJ) single point of a clean slab, with the search for lower states, in the DFT code (48 atoms): 32 s on one H200.", "HSE06+D3(BJ) states of a free atom in the DFT code (1 atoms): 56 s on 8 vCPUs (AMD EPYC).", "HSE06+D3(BJ) single point of a clean slab, for its band edges, in the DFT code (48 atoms): 13 s on one H200.", "HSE06+D3(BJ) single points, with the search for lower states, in the DFT code (49 atoms): 83 s on one H100."]}